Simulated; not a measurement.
{"formula": "CaPd5In7", "space_group": "Imm2", "property": "plasma frequency and Fermi velocity", "method": {"name": "r²SCAN", "program": "The DFT code and BoltzTraP2 26.3.1", "known_error": "In our tests on 28 metals, its plasma frequencies missed the measured ones by 13% in the median and were mostly too high, most of all in the magnets Fe and FeSn, at 1.7 and 2.6 times the measured."}, "notes": ["BoltzTraP2 interpolated the bands from 2702 irreducible k-points. The sums over the Fermi surface are at 300 K, without spin–orbit coupling. The plasma frequency is Drude's, unscreened. All electrons are taken to have one mean free path λ, which isn't calculated. Correlations that make electrons heavier are left out."], "structure": {"cell": {"a": 5.738, "b": 9.657, "c": 9.329}, "sites": [["Ca", "2a", 0, 0, 0], ["Pd", "2b", 0, 0.5, 0.2574], ["Pd", "8e", 0.2471, 0.2623, 0.7386], ["In", "2a", 0, 0, 0.3502], ["In", "2a", 0, 0, 0.6637], ["In", "2b", 0, 0.5, 0.7266], ["In", "4d", 0, 0.3069, 0.4766], ["In", "4d", 0, 0.3391, 0.0078]], "relaxed_in": "r²SCAN", "starting_structure": "a calculated one from the Alexandria database"}, "values": {"plasma_frequency_eV": 3.79, "rms_fermi_velocity_1e5_m_per_s": 5.28, "resistivity_times_mean_free_path_1e-16_ohm_m2": 19.3, "lowest_plasma_frequency_eV": 3.37, "highest_plasma_frequency_eV": 4.3, "resistivity_times_mean_free_path_along_best_axis_1e-16_ohm_m2": 16.6, "resistivity_times_mean_free_path_along_worst_axis_1e-16_ohm_m2": 22.2}, "ground_state": {"method": "r²SCAN", "program": "dft", "energy_above_hull_meV_per_atom": 66, "magnetic_order": "none"}, "notes_on_the_results": {"notes": ["The plasma frequency is 4.30 eV along c, 3.66 along a and 3.37 along b, with a root mean square of 3.79. On their own k-mesh, these sums have 0.39 states per eV and atom at the Fermi level.", "The resistivity times λ is 16.6 × 10⁻¹⁶ Ω m² along c, 19.9 along a and 22.2 along b, with a harmonic mean of 19.3."]}, "run_times": {"this_property": ["r²SCAN single point with band energies, 11 runs (13 atoms, 180 k-points): from 16 s (bands at 145 k-points) to 2.3 min (bands at 900 k-points) on 16 vCPUs, summing to 14 min.", "BoltzTraP2, band interpolation and Boltzmann transport, 5 runs (13 atoms): from 4 s (6 bands, 59 irreducible k-points) to 43 s (7 bands, 2,702 irreducible k-points) on 4 vCPUs (Intel Xeon), summing to 66 s.", "Together these used 3.8 vCPU-hours."]}}